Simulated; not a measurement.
{"formula": "Nb2Ni9Zn", "space_group": "P4/mmm", "property": "electric field gradients and quadrupole couplings", "method": {"name": "r²SCAN", "program": "our DFT code", "known_error": "In our tests on 74 crystals, 83 quadrupole couplings of various elements lay typically 10% from the measured ones, and within 25% four times in five, though small ones can be far off."}, "notes": ["The gradients are for atoms at rest. Vzz is the tensor's principal value of largest size. A coupling is the size of eQVzz/h, for the isotope's tabulated quadrupole moment Q (Stone, IAEA, INDC(NDS)-0833, 2021). A site's number counts its element's sites in the structure's order.", "The gradient at Ni1, Ni2, Ni3 and Ni4 is less sure than the known error says. In our repeats of gradients over 0.3 × 10²¹ V/m² that passed our other checks, our DFT code's and VASP's sizes differed by over a quarter at 17 of 48 sites of Ni and 12 of 44 of Ir, against 4% of all others."], "caution": "Some of these results are doubtful; see the notes after them.", "structure": {"cell": {"a": 3.618, "c": 10.71}, "sites": [["Nb", "2g", 0, 0, 0.3245], ["Ni", "1c", 0.5, 0.5, 0], ["Ni", "2e", 0, 0.5, 0.5], ["Ni", "2h", 0.5, 0.5, 0.333], ["Ni", "4i", 0, 0.5, 0.1631], ["Zn", "1a", 0, 0, 0]], "relaxed_in": "r²SCAN", "starting_structure": "a calculated one from the Alexandria database"}, "values": {"sites": {"Nb": {"Vzz_1e21_V_per_m2": 1.17, "asymmetry": 0.0, "Vzz_axis": "along c", "isotope": "93Nb", "quadrupole_coupling_size_MHz": 9.04, "highest_NQR_line_MHz": 1.51}, "Ni1": {"Vzz_1e21_V_per_m2": -1.86, "asymmetry": 0.0, "isotope": "61Ni", "quadrupole_coupling_size_MHz": 7.31, "highest_NQR_line_MHz": 3.65}, "Ni2": {"Vzz_1e21_V_per_m2": -2.81, "asymmetry": 0.07, "isotope": "61Ni", "quadrupole_coupling_size_MHz": 11.0, "highest_NQR_line_MHz": 5.51}, "Ni3": {"Vzz_1e21_V_per_m2": -3.46, "asymmetry": 0.0, "isotope": "61Ni", "quadrupole_coupling_size_MHz": 13.6, "highest_NQR_line_MHz": 6.78}, "Ni4": {"Vzz_1e21_V_per_m2": -3.04, "asymmetry": 0.38, "isotope": "61Ni", "quadrupole_coupling_size_MHz": 11.9, "highest_NQR_line_MHz": 6.09}, "Zn": {"Vzz_1e21_V_per_m2": 0.35, "asymmetry": 0.0, "isotope": "67Zn", "quadrupole_coupling_size_MHz": 1.02, "highest_NQR_line_MHz": 0.306}}}, "ground_state": {"method": "r²SCAN", "program": "our DFT code", "energy_above_hull_meV_per_atom": 14, "magnetic_order": "none"}, "notes_on_the_results": {"notes": ["By Löwdin's projections, Nb's d orbitals hold 4.47 electrons, and dxy + dx²−y² − (dxz + dyz)/2 − dz² is +0.02, with z along the axis of Vzz. These counts move charge from anions to cations, so they compare only between sites with like neighbours, and to about 0.03 electron. A positive imbalance makes Vzz more positive, but uneven p orbitals, which aren't counted, often outweigh it.", "At Ni1, Ni2, Ni3, Ni4 and Zn, a coarser mesh of k-points may change the gradient by up to a quarter, or by 0.04 × 10²¹ V/m² where it is small."]}, "run_times": {"this_property": ["Our DFT code, r²SCAN single point with electric field gradients (12 atoms, 1,296 k-points): 22 s on 16 vCPUs (AMD EPYC).", "Our DFT code, r²SCAN single point with electric field gradients (12 atoms, 588 k-points): 38 s on 4 vCPUs (AMD EPYC).", "Our DFT code, r²SCAN single point (12 atoms, 588 k-points): 55 s on 4 vCPUs (AMD EPYC).", "Together these used 12 vCPU-minutes."]}}